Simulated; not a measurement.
{"formula": "FePt6Sn", "space_group": "P4/mmm", "property": "magnetic ground state among collinear orders", "method": {"name": "r²SCAN", "program": "dft", "known_error": "On metals of V to Ni other than oxides and halides in our tests, it told rightly whether a magnet has a net moment or is an antiferromagnet in 82 of 96, made strong magnets' net moments 14% too large on average, and gave moments to 13 of 22 that have no magnetic order. Its competing phases and elements may have used any of our builds. Put on one zero, their energies agreed within 0.13 meV per atom in nine of ten, but about one magnetic run in fifty ended in another state."}, "notes": ["The moments are spins alone, and a site's is that within a sphere whose radius is about 0.4 of its atom's shortest bond.", "A label such as Pt3 counts that element's sites, in the structure's order.", "The values with spin–orbit coupling rest on a further run, with no atom moved and the spins started along c. All the others leave it out.", "r²SCAN puts the magnetic metals Cr, Fe and Co too low in energy beside many of their compounds, so one that has been made can seem unstable, most of all where that element is among its competing phases.", "Plain r²SCAN's moments in the antiferromagnetic metals that we tested were about right where the measured ones are large, but 1 to 2 μB too high where those are about 2 μB or less. Plain r²SCAN also gives moments, small or large, to many metals that have no magnetic order."], "caution": "Some of these results are doubtful; see the notes after them.", "structure": {"cell": {"a": 3.948, "c": 7.952}, "sites": [["Fe", "1a", 0, 0, 0], ["Pt", "1c", 0.5, 0.5, 0], ["Pt", "1d", 0.5, 0.5, 0.5], ["Pt", "4i", 0, 0.5, 0.2387], ["Sn", "1b", 0, 0, 0.5]], "relaxed_in": "r²SCAN", "starting_structure": "a calculated one from the Alexandria database"}, "values": {"magnetic_order": "antiferromagnetic", "kind_of_order_is_decided_in_this_method": true, "net_moment_μB_per_formula_unit": 0.0, "site_moments_μB": {"Fe": [3.67, -3.67], "Pt3": [0.09, -0.09, 0.0]}, "with_spin_orbit": {"sizes_of_spin_moments_μB": {"Fe": 3.65}}, "without_it_on_the_same_k_points": {"sizes_of_spin_moments_μB": {"Fe": 3.67}}, "list_of_orders": [{"order": "the ground state's order (spins opposed in half of the Fe–Fe pairs at 3.96 Å and none at 7.94 Å)", "energy_meV_per_magnetic_atom": -34}, {"order": "spins opposed in half of the Fe–Fe pairs at 3.96 Å and all at 7.94 Å", "energy_meV_per_magnetic_atom": -25}, {"order": "spins opposed in none of the Fe–Fe pairs at 3.96 Å and all at 7.94 Å", "energy_meV_per_magnetic_atom": -21}, {"order": "spins opposed in all of the Fe–Fe pairs at 3.96 Å and all at 7.94 Å", "energy_meV_per_magnetic_atom": -3.1}, {"order": "parallel spins", "energy_meV_per_magnetic_atom": 0}]}, "ground_state": {"method": "r²SCAN", "program": "dft", "energy_above_hull_meV_per_atom": 8}, "notes_on_the_results": {"notes": ["By their coarse meshes of k-points, the list's energies can be several meV off.", "Spins are opposed in half of the Fe–Fe pairs at 3.95 Å and in all at 5.58 Å. The spins form alternating (100) layers, 3.9 Å apart.", "This is the lowest state found from eight collinear starts. The list's distances and energies, per Fe, are from rougher runs with fewer k-points, on the structure relaxed from parallel spins. With the two compared states relaxed and with the full k-points, this state lies 34 meV per Fe below parallel spins. The list leaves out further states, from +27 up."]}}